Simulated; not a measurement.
{"formula": "SrAg3In3", "space_group": "Pmmn", "property": "optical response and colour of a metal", "method": {"name": "r²SCAN", "program": "dft", "known_error": "In our tests on 21 metals, its reflectance near 633 nm missed the measured one by 4 percentage points in the median, but by 19 to 28 in copper, TiN and AuAl₂, and in an earlier test by 38 in VN."}, "notes": ["The spectrum is that of independent particles, without local fields or spin–orbit coupling. The free electrons' damping isn't calculated, but taken as 0.1 eV. The transitions between bands are smeared by 0.1 eV, and their lifetimes, which would smooth peaks and dips, are left out.", "A reflectance is a flat surface's at normal incidence, and the colour is that of its mirror reflection in daylight. They and ε are means over polarisations. The film is free-standing and has that mean ε, and the sunlight is AM1.5G. The sphere is far smaller than the wavelength, and a value for a range is a mean over photon energy.", "r²SCAN puts the filled d bands of Ag too high, so any transitions from them begin too low, in a true metal by some tenths of an eV.", "The lowest plasmon is taken as the first energy at which ε₁ rises through zero with an ε₂ under 2, or under 5 if that zero is sharp. The strongest peak of energy loss can lie far higher. Over 8 eV ε₁ often grazes zero, so the plasmon can be many eV wide, and another zero could have counted. Its energy hasn't been tested against measurement."], "values": {"unscreened_plasma_energy_of_free_electrons_eV": 4.62, "least_unscreened_plasma_energy_over_polarisations_eV": 3.99, "polarisation_of_plasmon_and_onset": "along a", "lowest_plasmon_eV": 10.1, "interband_onset_eV": null, "reflectance_percent": {"450 nm": 65, "550 nm": 64, "633 nm": 70, "650 nm": 71}, "permittivity_at_633_nm": {"ε1": -13, "ε2": 15}, "interband_ε2": {"0.5 eV": 106, "0.75 eV": 69, "1 eV": 48, "1.25 eV": 36, "1.5 eV": 22, "2 eV": 14, "3 eV": 9.1, "5 eV": 3.5}, "plasmonic_quality_−ε1/ε2_at_633_nm": 0.91, "colour_CIELAB": {"L*": 84, "a*": 3, "b*": 0, "C*": 3}, "sunlight_absorbed_by_an_opaque_piece_percent": 28, "daylight_through_a_10_nm_film_percent": 27, "width_of_hyperbolic_range_eV": 0.0, "absorption_of_a_small_sphere_in_water_um2_per_um3": {"400 to 700 nm": 18, "700 to 1350 nm": 3.6}, "mean_interband_ε2_from_800_to_2500_nm": 52}, "structure": {"origin_choice": 2, "cell": {"a": 4.664, "b": 7.763, "c": 9.196}, "sites": [["Sr", "2a", 0.25, 0.25, 0.2427], ["Ag", "2b", 0.25, 0.75, 0.4495], ["Ag", "4e", 0.25, 0.0322, 0.9187], ["In", "2b", 0.25, 0.75, 0.1284], ["In", "4e", 0.25, 0.0542, 0.6174]], "relaxed_in": "r²SCAN", "starting_structure": "a calculated one from the Open Quantum Materials Database"}, "ground_state": {"method": "r²SCAN", "program": "dft", "energy_above_hull_meV_per_atom": 12, "magnetic_order": "none"}, "notes_on_the_results": {"notes": ["The free electrons' plasma energy is 4.62 eV (5.3 along a, 4.4 along b and 4.0 along c). The plasmon is given for light polarised along a, where the crystal conducts best. With the transitions between bands, the lowest plasmon lies at 10.10 eV, where that polarisation's ε₁ rises through zero and ε₂, with the free electrons' part, is 0.84.", "For light polarised along a, the ε₂ of the transitions between bands is already over 1 at 0.3 eV, the lowest energy that is looked at, so no onset is given. A clear window, in which it stays under 1 just above the plasmon, is looked for only where the plasmon lies under 5 eV.", "At 633 nm, by axis, ε is −16 + 16i along a, −9.1 + 16i along b and −15 + 13i along c. Depending on the polarisation, it reflects 73% along a, 64% along b and 74% along c, a contrast of 10 points.", "The absorption of a small sphere of it in water has no strong, clear peak between 0.5 and 5 eV, but rises to 144 μm² per μm³ by 5 eV. The sphere's plasmon needs ε₁ near −3.5 and a small ε₂."]}, "run_times": {"this_property": ["r²SCAN single point with independent-particle optics (14 atoms, 200 k-points, 100-point k-mesh for the optics, 212 bands, k·p interpolation between the k-points): 4.2 min on 4 vCPUs (AMD EPYC)."]}}